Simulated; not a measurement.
{"reaction": "[Ru(C₁₀H₁₃N₂O₈)(H₂O)] ⇌ [Ru(C₁₀H₁₂N₂O₈)(H₂O)]⁻ + H⁺", "what": "Loss of a proton from Ru(III) with 1 × ethylenediaminetetraacetate, at a net charge of 0", "ligand": {"name": "ethylenediaminetetraacetate", "as_a_neutral_molecule": "C₁₀H₁₆N₂O₈", "SMILES_without_its_movable_protons,_and_with_its_donors_numbered": "[O-:3]C(=[O:7])C[N:1](CC([O-:4])=[O:8])CC[N:2](CC([O-:5])=[O:9])CC([O-:6])=[O:10]"}, "about": "An equilibrium in water at 25 °C and infinite dilution, of the sort that decides what wet etches, cleans and polishes dissolve and keep in solution. A complex here has one central atom, and is given in its lowest form found, with whatever number of bound waters that has. Ions and ligands are crossed to fill series, so many of these species would really precipitate, polymerise or react further, or form too slowly to be seen, and none of that is considered.", "series": ["Loss of a proton from M(III) with 1 × ethylenediaminetetraacetate, at a net charge of 0", "Loss of a proton from Ru(III) with 1 × L, at a net charge of 0", "Loss of a proton from Ru(III) with n × ethylenediaminetetraacetate, at a net charge of +4 − 4n", "Loss of a proton from Ru(III) with 1 × ethylenediaminetetraacetate, at a net charge of q"], "method": {"solvent": "There are two models of the water, both inside a continuum. The fuller one gives each solute 12 explicit outer waters, beyond any that are bound to its centre. The other has no outer waters. The continuum has no hydrogen bonds, and hydrates small or highly charged ions too weakly, so without outer waters a reaction that neutralises charge is often too favourable by many powers of ten.", "structures": "The learned potential OrbMol-v2, with a cheap continuum and corrections from DFT, searched the number of bound waters, the donors, the protons' places, the shape and the conformation. The lowest forms were then relaxed in B3LYP-D4 by PySCF, in C-PCM water with SMD's radii, with def2-SVP on H to F, def2-TZVP on heavier atoms (less the main groups' f functions), and diffuse functions on N, chalcogens and halogens. They were ranked by their free energy in ωB97M-V, the main method, less 8 kJ/mol for each bound water, which is our estimate of its gain from outer waters. The lowest was given outer waters, as were any close second and any likely form with one or two more bound waters, which may last only among outer ones. The lowest of those was then taken, by that method and the potential's vibrations, or by DFT's own where those were in doubt. It's used in every method. The model with no outer waters uses the form from which that cluster was begun, which needn't be its own lowest. Except under its clusters, a species is described below as it is with no outer waters.", "outer_waters": "The learned potential searched about 250 arrangements of the outer waters on that form, and B3LYP-D4 relaxed the whole of the likeliest cluster in which the solute keeps its protons and ligands. Its vibrations are from one-sided differences of DFT's forces, less the potential's estimate of their anharmonic error. A solute X has the chemical potential of X(H₂O)₁₂, less that of (H₂O)₁₂ at a twelfth of the liquid's concentration. One minimum so stands for the liquid's many arrangements. Bound waters may come off as it relaxes, which leaves more than 12 outer ones, and those further ones are subtracted at water's own chemical potential. The solute's conformation isn't searched again among the waters, so it may keep an inner hydrogen bond that they would really open. A free ligand, or an ion with only water's ligands, usually has the mean of two or three independent searches. Any CCSD(T) value with outer waters is ωB97M-V's, plus what CCSD(T) changes in the reaction without them, in which each proton is for this counted as H₃O⁺ less H₂O. There is none if a species has another form among the waters.", "free_energies": "All methods share the terms for nuclear motion: a rigid rotor with B3LYP-D4's unscaled harmonic vibrations, from differences of its forces, with Grimme's free-rotor entropy for modes under about 100 cm⁻¹. Small imaginary wavenumbers, which waters' nearly free turns often give, count as real. The terms include the spin's multiplicity and the symmetry number, which for a complex and its clusters is that of its donors on the nearest ideal polyhedron, halved if it's chiral and its ligand isn't. A linear complex has the whole molecule's, if that is larger. Other forms, conformers and orbital degeneracy aren't counted. Solutes are at 1 mol/L, and water is the pure liquid.", "stand_ins": "So it searched again, with a closed-shell element standing in for the centre, for the forms and outer waters of [Ru(C₁₀H₁₂N₂O₈)(H₂O)]⁻. DFT relaxed both results with the real element, and the second was taken if it was clearly lower or a new form.", "energies": "Final energies are single points by PySCF, in the def2-TZVPD basis with density fitting, in SMD's continuum of water at 25 °C, with SMD18's radii for Br and I and at least 2 Å for each metal. Elements past Kr have def2's scalar-relativistic core potentials, and there is no other relativity, no spin–orbit coupling and no counterpoise correction. The second continuum is C-PCM, with 1.2 times the van der Waals radii (1.32 Å for H, and at least 2.4 Å for metals) and no surface tensions. The values in a vacuum are on the same structures. There most ions with two or more negative charges don't bind their last electrons, which only the basis holds in. Open shells are unrestricted. Several fillings of the centre's open shell were tried where its levels lie close.", "water": "With outer waters, a water molecule's chemical potential is the step from (H₂O)₁₂ to (H₂O)₁₃, by the means of about 16 searches of each. Without them, it's that of one molecule in the continuum, at 55.34 mol/L.", "protons": "With outer waters, the proton's chemical potential is calculated, as the step from (H₂O)₁₂ to H⁺(H₂O)₁₂. Without them it isn't calculated: its hydration free energy is −1112.5 kJ/mol, which Tissandier and colleagues derived from measurements (as given by Kelly, Cramer and Truhlar, J. Phys. Chem. B 111, 408).", "properties": "Charges, spins and Wiberg's bond orders are of ωB97M-V's orbitals in SMD, in intrinsic atomic orbitals that are built on the free atoms' Hartree–Fock orbitals. The frontier levels are that calculation's too, where the lowest empty one is often a diffuse state, and the dipole is about the centre of mass.", "tests": "Of 464 species that were searched again with twice the starts, 13 came out over 14 kJ/mol lower with outer waters, which is 2.5 powers of ten in a constant, and 13 as much higher. The largest fall was 25 kJ/mol. Of 925 searches of outer waters on ions that had several, 1 ended over 25 kJ/mol above their middle one, or the lower of two. Such a stray is left out, but wouldn't be noticed in a complex with a ligand, which nearly always has only one. In 189 reactions with no outer waters, ωB97M-V/def2-QZVPPD was 2.9 kJ/mol from the main method on average (4.2% of their free energies' mean size). In 189 reactions with no outer waters, ωB97M-V by Psi4 was 0.9 kJ/mol from the main method on average (1.3% of their free energies' mean size).", "runs": "The runs below include those on rival forms, whose warnings needn't apply to the forms that are used."}, "doubts": ["Some of these results are doubtful; see the notes after them."], "results": [{"model": "with 12 outer waters", "equation": "[Ru(C₁₀H₁₃N₂O₈)(H₂O)] ⇌ [Ru(C₁₀H₁₂N₂O₈)(H₂O)]⁻ + H⁺", "known_error": "Against 183 pKa values of complexes and oxoacids that were measured, or follow from measured constants, ωB97M-V's values with 12 outer waters were 1.6 powers of ten off on average (26% of their mean size), with a mean error of −0.3. The other methods' average misses were: PBE0-D3(BJ) 2.2, r²SCAN-D4 2.6, CCSD(T) 2.1 (on 81). Between like-charged cases that differ only in the ion or the ligand, the 1548 changes were off by 55% of their measured mean size, and 90% of the 1221 of a power of ten or more had the right sign. Within one oxidation state, the 563 changes were off by 80% of their measured mean size, and 85% of the 362 of a power of ten or more had the right sign. The check of ωB97M-V, whose marks were 2 powers of ten, 50% and 85%, was missed. For the 50 with this case's charges, the mean error was −1.0, with a standard deviation of 2.2. For the 3 with this ion, the mean error was −2.0. For the 13 with this ligand, the mean error was −0.3, with a standard deviation of 1.9.", "scatter": "Independent searches of one solute's outer waters scatter by about 6 kJ/mol, which here is a standard deviation of about 1.4 in the value.", "pKa": {"ωB97M-V": 1.1, "PBE0-D3(BJ)": -0.5, "r²SCAN-D4": -0.6}, "agreement": "The 3 methods differ in sign, and span 1.7, or 155% of ωB97M-V's value. They share the structures and the model of the water, whose errors aren't in that spread."}, {"model": "with no outer waters", "equation": "[Ru(C₁₀H₁₃N₂O₈)(H₂O)] ⇌ [Ru(C₁₀H₁₂N₂O₈)(H₂O)]⁻ + H⁺", "known_error": "Against 184 pKa values of complexes and oxoacids that were measured, or follow from measured constants, ωB97M-V's values with no outer waters were 3.7 powers of ten off on average (61% of their mean size), with a mean error of −1.6. The other methods' average misses were: PBE0-D3(BJ) 3.7, r²SCAN-D4 3.6, LC-ωPBE-D3(BJ) 3.8, CCSD(T) 4.3 (on 98). Between like-charged cases that differ only in the ion or the ligand, the 1583 changes were off by 91% of their measured mean size, and 87% of the 1256 of a power of ten or more had the right sign. Within one oxidation state, the 564 changes were off by 118% of their measured mean size, and 85% of the 363 of a power of ten or more had the right sign. The check of ωB97M-V, whose marks were 2 powers of ten, 50% and 85%, was missed. For the 51 with this case's charges, the mean error was −1.4, with a standard deviation of 3.9. For the 3 with this ion, the mean error was −3.6. For the 13 with this ligand, the mean error was +0.3, with a standard deviation of 4.3.", "pKa": {"ωB97M-V": 0.7, "PBE0-D3(BJ)": 2.8, "r²SCAN-D4": 1.5, "LC-ωPBE-D3(BJ)": 3.1}, "agreement": "The 4 methods agree in sign, and span 2.4. They share the structures and the model of the water, whose errors aren't in that spread.", "in_another_continuum": {"ωB97M-V in C-PCM": 0.4}}], "free_energy's_parts_kJ_per_mol": {"ωB97M-V energy in a vacuum": 1279.9, "ωB97M-V SMD solvation": -111.7, "the protons' cited hydration": -1112.5, "B3LYP-D4 nuclear motion, with spin and symmetry": -51.4, "total with no outer waters": 4.3, "ωB97M-V change to the model with outer waters": 2.2, "total with 12 outer waters": 6.5}, "species": [{"species": "[Ru(C₁₀H₁₃N₂O₈)(H₂O)]", "spin": "doublet", "spins_tried": ["doublet"], "ωB97M-V_⟨S²⟩": 0.753, "coordination_number": 6, "shape": "octahedral", "opposite_each_other": ["H₂O and amine N of C₁₀H₁₃N₂O₈", "amine N of C₁₀H₁₃N₂O₈ and carboxyl O of C₁₀H₁₃N₂O₈", "carboxyl O of C₁₀H₁₃N₂O₈ and carboxyl O of C₁₀H₁₃N₂O₈"], "bonds_to_the_centre": [{"donor": "carboxyl O of C₁₀H₁₃N₂O₈", "B3LYP-D4_lengths_Å": [1.996, 2.019, 2.046], "ωB97M-V_bond_orders": [0.48, 0.46, 0.39]}, {"donor": "amine N of C₁₀H₁₃N₂O₈", "B3LYP-D4_lengths_Å": [2.059, 2.172], "ωB97M-V_bond_orders": [0.46, 0.37]}, {"donor": "H₂O", "B3LYP-D4_lengths_Å": [2.149], "ωB97M-V_bond_orders": [0.27]}], "ωB97M-V_charges_e": {"Ru": 1.23, "C₁₀H₁₃N₂O₈": -1.34, "H₂O": 0.11}, "ωB97M-V_spin_on_the_centre": 0.91, "the_ligands'_movable_protons_are_on": {"carboxyl O": 1}, "most_positive_proton": {"on": "O", "ωB97M-V_charge_e": 0.439, "B3LYP-D4_bond_length_Å": 0.978}, "ωB97M-V_levels_eV": {"highest filled": -9.083, "lowest empty": -0.885}, "ωB97M-V_dipole_D": 17.94, "ωB97M-V_SMD_solvation_energy_kJ_per_mol": -229.3, "B3LYP-D4_zero_point_energy_kJ_per_mol": 731.5, "symmetry_number": 0.5, "searched": {"relaxations by the learned potential": 396, "constitutions ranked by DFT": 31, "forms that DFT began to relax": 9}, "other_forms": [{"form": "[Ru(C₁₀H₁₃N₂O₈)]", "spin": "doublet", "shape": "octahedral", "donors": {"carboxyl O of C₁₀H₁₃N₂O₈": 4, "amine N of C₁₀H₁₃N₂O₈": 2}, "the_ligands'_movable_protons_are_on": {"carboxyl O": 1}, "free_energy_above_it_with_no_outer_waters_kJ_per_mol": {"ωB97M-V": 11.0, "PBE0-D3(BJ)": 12.6, "r²SCAN-D4": 10.4, "LC-ωPBE-D3(BJ)": 9.5}}], "B3LYP-D4_harmonic_wavenumbers_cm⁻¹": "31 45 57 69 83 113 126 140 149 178 194 200 201 232 248 259 295 306 314 350 362 370 377 385 396 413 427 442 462 495 501 541 548 565 577 586 612 647 670 678 702 749 754 769 827 883 912 927 929 937 945 965 968 980 997 1010 1043 1069 1078 1105 1113 1172 1192 1239 1268 1291 1296 1301 1306 1322 1324 1337 1346 1352 1360 1384 1388 1399 1417 1426 1433 1442 1462 1472 1480 1610 1658 1678 1692 1753 3062 3075 3086 3086 3088 3092 3123 3144 3148 3151 3152 3158 3372 3684 3776", "B3LYP-D4_atoms_Å": "Ru 0.000 0.000 0.000; O -0.276 0.574 1.945; C -0.122 1.816 2.260; O -0.262 2.258 3.403; C 0.192 2.759 1.107; N 0.724 2.045 -0.093; C 0.493 2.833 -1.332; C -0.920 3.242 -1.683; O -1.961 2.804 -1.223; O -0.898 4.173 -2.626; C 2.233 1.888 -0.005; C 2.654 0.679 0.805; N 1.972 -0.534 0.262; C 2.526 -0.959 -1.067; C 1.558 -0.774 -2.227; O 0.352 -0.376 -1.928; O 1.916 -1.013 -3.377; C 1.945 -1.673 1.223; C 0.698 -2.534 1.020; O -0.342 -1.921 0.518; O 0.676 -3.710 1.372; H -0.763 3.234 0.848; H 0.887 3.547 1.428; H 1.094 3.755 -1.291; H 0.861 2.248 -2.188; H 2.606 1.794 -1.032; H 2.667 2.804 0.422; H 2.375 0.776 1.861; H 3.747 0.562 0.753; H 3.452 -0.409 -1.285; H 2.787 -2.025 -1.030; H 2.858 -2.280 1.150; H 1.879 -1.267 2.242; O -2.098 0.343 -0.312; H -2.595 0.254 0.518; H -2.203 1.285 -0.594; H -1.810 4.395 -2.898", "its_clusters_with_outer_waters": [{"hydrogen_bonds_given_to_the_outer_waters": 2, "hydrogen_bonds_taken_from_them": 6, "ωB97M-V_charge_on_them_e": -0.1, "B3LYP-D4_bonds_to_the_centre_Å": {"carboxyl O of C₁₀H₁₃N₂O₈": [1.996, 2.02, 2.045], "amine N of C₁₀H₁₃N₂O₈": [2.062, 2.169], "H₂O": [2.135]}, "ωB97M-V_chemical_potential_less_that_with_no_outer_waters_kJ_per_mol": -11.4}], "the_first_cluster's_B3LYP-D4_atoms_Å": "Ru 0.000 0.000 0.000; O 0.041 0.714 1.916; C 0.401 1.928 2.108; O 0.424 2.466 3.229; C 0.763 2.733 0.875; N 1.079 1.859 -0.293; C 0.876 2.580 -1.579; C -0.543 2.947 -1.960; O -1.483 3.066 -1.185; O -0.655 3.146 -3.255; C 2.540 1.440 -0.283; C 2.796 0.202 0.553; N 1.859 -0.883 0.128; C 2.201 -1.455 -1.216; C 1.144 -1.207 -2.282; O 0.093 -0.523 -1.924; O 1.302 -1.650 -3.417; C 1.713 -1.958 1.149; C 0.322 -2.588 1.093; O -0.630 -1.808 0.644; O 0.117 -3.724 1.503; H -0.121 3.337 0.636; H 1.599 3.415 1.087; H 1.467 3.513 -1.573; H 1.271 1.952 -2.383; H 2.823 1.245 -1.323; H 3.154 2.277 0.077; H 2.631 0.384 1.621; H 3.841 -0.119 0.422; H 3.153 -1.042 -1.576; H 2.336 -2.542 -1.132; H 2.493 -2.724 1.042; H 1.807 -1.505 2.146; O -2.017 0.682 -0.153; H -2.565 0.511 0.659; H -2.043 1.641 -0.348; H -1.644 3.092 -3.548; O -2.284 0.005 -3.417; H -1.484 -0.074 -2.859; H -2.936 -0.622 -3.012; O -2.809 3.477 5.390; H -2.271 4.000 4.746; H -3.668 3.354 4.959; O 0.888 1.702 -5.241; H 0.389 0.855 -5.342; H 0.383 2.207 -4.577; O -4.018 -1.769 -2.271; H -4.928 -1.440 -2.237; H -3.779 -1.961 -1.326; O -1.136 4.742 3.596; H -0.482 4.024 3.446; H -0.624 5.477 3.968; O 3.307 1.053 -4.067; H 3.774 1.894 -3.959; H 2.442 1.301 -4.476; O -1.083 1.283 5.236; H -1.760 1.990 5.347; H -0.489 1.640 4.535; O -2.996 2.541 -4.026; H -2.844 1.589 -3.773; H -3.725 2.848 -3.465; O -3.550 -0.039 1.906; H -3.071 -0.318 2.735; H -4.296 0.509 2.190; O -0.440 -0.729 -5.395; H 0.162 -1.140 -4.734; H -1.240 -0.526 -4.863; O -2.153 -0.881 4.027; H -1.777 -0.099 4.515; H -2.682 -1.362 4.681; O -3.343 -2.340 0.319; H -2.365 -2.298 0.398; H -3.630 -1.580 0.869"}, {"species": "[Ru(C₁₀H₁₂N₂O₈)(H₂O)]⁻", "spin": "doublet", "spins_tried": ["doublet"], "ωB97M-V_⟨S²⟩": 0.753, "coordination_number": 6, "shape": "octahedral", "opposite_each_other": ["H₂O and amine N of C₁₀H₁₂N₂O₈", "amine N of C₁₀H₁₂N₂O₈ and carboxyl O of C₁₀H₁₂N₂O₈", "carboxyl O of C₁₀H₁₂N₂O₈ and carboxyl O of C₁₀H₁₂N₂O₈"], "bonds_to_the_centre": [{"donor": "carboxyl O of C₁₀H₁₂N₂O₈", "B3LYP-D4_lengths_Å": [1.998, 2.029, 2.049], "ωB97M-V_bond_orders": [0.47, 0.44, 0.39]}, {"donor": "amine N of C₁₀H₁₂N₂O₈", "B3LYP-D4_lengths_Å": [2.064, 2.156], "ωB97M-V_bond_orders": [0.44, 0.39]}, {"donor": "H₂O", "B3LYP-D4_lengths_Å": [2.139], "ωB97M-V_bond_orders": [0.29]}], "ωB97M-V_charges_e": {"Ru": 1.23, "C₁₀H₁₂N₂O₈": -2.3, "H₂O": 0.07}, "ωB97M-V_spin_on_the_centre": 0.92, "most_positive_proton": {"on": "O", "ωB97M-V_charge_e": 0.421, "B3LYP-D4_bond_length_Å": 0.97}, "ωB97M-V_levels_eV": {"highest filled": -8.968, "lowest empty": -0.774}, "ωB97M-V_dipole_D": 15.97, "ωB97M-V_SMD_solvation_energy_kJ_per_mol": -341.0, "B3LYP-D4_zero_point_energy_kJ_per_mol": 697.4, "symmetry_number": 0.5, "searched": {"relaxations by the learned potential": 2556, "constitutions ranked by DFT": 103, "forms that DFT began to relax": 26}, "other_forms": [{"form": "[Ru(C₁₀H₁₂N₂O₈)]⁻", "spin": "doublet", "shape": "octahedral", "donors": {"carboxyl O of C₁₀H₁₂N₂O₈": 4, "amine N of C₁₀H₁₂N₂O₈": 2}, "free_energy_above_it_with_no_outer_waters_kJ_per_mol": {"ωB97M-V": -17.7, "PBE0-D3(BJ)": -14.4, "r²SCAN-D4": -14.8, "LC-ωPBE-D3(BJ)": -18.5}}, {"form": "[Ru(C₁₀H₁₂N₂O₈)(H₂O)₂]⁻", "spin": "doublet", "shape": "octahedral", "donors": {"carboxyl O of C₁₀H₁₂N₂O₈": 2, "amine N of C₁₀H₁₂N₂O₈": 2, "H₂O": 2}, "free_energy_above_it_with_no_outer_waters_kJ_per_mol": {"ωB97M-V": 32.7, "PBE0-D3(BJ)": 32.8, "r²SCAN-D4": 31.3, "LC-ωPBE-D3(BJ)": 35.2}}], "B3LYP-D4_harmonic_wavenumbers_cm⁻¹": "34 48 52 72 80 117 129 142 159 180 198 199 202 240 252 276 302 310 321 346 362 374 386 393 413 432 445 462 478 499 526 546 560 567 586 619 633 674 715 746 750 754 769 835 885 926 928 931 946 964 969 981 996 1007 1043 1060 1077 1094 1102 1114 1174 1236 1268 1286 1295 1301 1311 1324 1332 1346 1349 1356 1364 1383 1392 1402 1416 1425 1431 1443 1451 1472 1478 1587 1609 1652 1673 1687 2818 3062 3073 3082 3083 3086 3091 3130 3140 3145 3149 3150 3154 3787", "B3LYP-D4_atoms_Å": "Ru 0.000 0.000 0.000; O 2.105 -3.023 3.384; C 1.467 -2.091 2.847; O 0.278 -1.769 3.144; C 2.249 -1.354 1.748; N 1.774 -0.034 1.224; C 1.577 0.939 2.339; C 0.550 2.013 2.015; O -0.267 1.736 1.056; O 0.497 3.049 2.686; C 2.861 0.444 0.283; C 2.353 1.450 -0.731; N 1.188 0.860 -1.453; C 0.325 1.875 -2.117; C -1.127 1.397 -2.184; O -1.496 0.565 -1.249; O -1.896 1.833 -3.037; C 1.597 -0.215 -2.417; C 1.163 -1.615 -2.006; O 0.391 -1.708 -0.959; O 1.520 -2.590 -2.663; H 3.271 -1.211 2.133; H 2.317 -2.040 0.893; H 1.174 0.400 3.207; H 2.534 1.393 2.631; H 3.251 -0.442 -0.234; H 3.685 0.874 0.869; H 3.157 1.703 -1.439; H 2.019 2.378 -0.253; H 0.325 2.787 -1.503; H 0.700 2.130 -3.118; H 2.687 -0.206 -2.557; H 1.147 -0.016 -3.399; O -1.341 -0.896 1.405; H -1.802 -1.660 1.025; H -0.745 -1.263 2.142", "forms_compared_with_outer_waters": {"about": "Each is from its own search, and as DFT left it. Their free energies are by ωB97M-V and the learned potential's vibrations, and are unsure by about 10 kJ/mol. ", "forms": [{"form": "[Ru(C₁₀H₁₂N₂O₈)(H₂O)]⁻", "spin": "doublet", "shape": "octahedral", "donors": {"amine N of C₁₀H₁₂N₂O₈": 2, "carboxyl O of C₁₀H₁₂N₂O₈": 3, "H₂O": 1}, "free_energy_kJ_per_mol": 0}, {"form": "[Ru(C₁₀H₁₂N₂O₈)]⁻", "spin": "doublet", "shape": "octahedral", "donors": {"carboxyl O of C₁₀H₁₂N₂O₈": 4, "amine N of C₁₀H₁₂N₂O₈": 2}, "free_energy_kJ_per_mol": 9}, {"form": "[Ru(C₁₀H₁₂N₂O₈)(H₂O)]⁻", "spin": "doublet", "shape": "capped octahedral", "donors": {"carboxyl O of C₁₀H₁₂N₂O₈": 4, "amine N of C₁₀H₁₂N₂O₈": 2, "H₂O": 1}, "free_energy_kJ_per_mol": 28}]}, "its_clusters_with_outer_waters": [{"hydrogen_bonds_given_to_the_outer_waters": 1, "hydrogen_bonds_taken_from_them": 8, "ωB97M-V_charge_on_them_e": -0.39, "B3LYP-D4_bonds_to_the_centre_Å": {"carboxyl O of C₁₀H₁₂N₂O₈": [2.004, 2.027, 2.04], "amine N of C₁₀H₁₂N₂O₈": [2.067, 2.157], "H₂O": [2.117]}, "ωB97M-V_chemical_potential_less_that_with_no_outer_waters_kJ_per_mol": -16.2}], "the_first_cluster's_B3LYP-D4_atoms_Å": "Ru 0.000 0.000 0.000; O 1.632 -1.925 4.077; C 1.073 -1.014 3.416; O -0.128 -0.651 3.564; C 1.989 -0.335 2.391; N 1.437 0.690 1.452; C 0.838 1.843 2.194; C -0.360 2.449 1.488; O -0.826 1.802 0.480; O -0.868 3.495 1.921; C 2.603 1.152 0.603; C 2.154 1.739 -0.720; N 1.302 0.735 -1.428; C 0.432 1.329 -2.480; C -0.855 0.521 -2.648; O -1.261 -0.122 -1.582; O -1.485 0.536 -3.700; C 2.105 -0.408 -1.975; C 1.851 -1.732 -1.273; O 0.913 -1.746 -0.369; O 2.493 -2.736 -1.575; H 2.810 0.129 2.964; H 2.431 -1.133 1.782; H 0.469 1.489 3.164; H 1.595 2.618 2.381; H 3.243 0.278 0.428; H 3.196 1.887 1.167; H 3.031 2.000 -1.332; H 1.555 2.647 -0.579; H 0.128 2.334 -2.154; H 0.962 1.420 -3.438; H 3.179 -0.182 -1.926; H 1.860 -0.555 -3.036; O -1.445 -0.765 1.345; H -1.793 -1.680 1.163; H -1.046 -0.762 2.258; O -2.050 -2.346 4.622; H -1.395 -1.670 4.331; H -1.510 -3.167 4.593; O -3.930 0.435 1.687; H -3.015 0.138 1.497; H -3.854 1.402 1.854; O -1.190 -4.225 -2.427; H -0.484 -3.849 -2.974; H -0.803 -4.280 -1.521; O -3.069 -2.267 -1.740; H -2.448 -2.954 -2.077; H -2.522 -1.453 -1.715; O 0.928 -5.465 2.233; H 0.470 -5.052 1.454; H 0.950 -6.418 2.060; O -3.637 3.209 2.067; H -2.675 3.382 1.946; H -4.065 3.668 1.329; O -0.291 -4.153 0.212; H 0.215 -3.319 0.079; H -1.158 -3.850 0.566; O -4.237 -2.112 2.935; H -4.233 -1.173 2.655; H -3.475 -2.194 3.561; O 0.057 -4.193 4.570; H 0.282 -4.724 3.774; H 0.615 -3.388 4.479; O 3.174 -3.813 2.666; H 2.723 -3.099 3.165; H 2.455 -4.456 2.484; O -2.714 -3.063 0.856; H -3.038 -2.781 -0.035; H -3.395 -2.822 1.531; O 4.412 -2.645 -3.604; H 3.968 -2.969 -4.402; H 3.720 -2.676 -2.907"}], "notes_on_the_results": {"doubts": ["[Ru(C₁₀H₁₂N₂O₈)(H₂O)]⁻: In a cluster with outer waters: It has an imaginary wavenumber of 103i cm⁻¹, which was counted as real, so it may not be a minimum."]}, "run_times": ["a search by a learned potential, with no result as it passed its time limit: 5,404 s on 16 vCPUs (AMD EPYC).", "a search by a learned potential (OrbMol-v2, with a cheap continuum), with single points and forces by B3LYP-D4 in C-PCM water in PySCF (49 atoms): 3,596 s on 32 vCPUs (AMD EPYC).", "relaxation of the likeliest forms by B3LYP-D4 in C-PCM water, in PySCF, 4 runs (39 to 40 atoms): 2,783 to 3,450 s each on 32 vCPUs (AMD EPYC).", "a search by a learned potential (OrbMol-v2, with a cheap continuum), with single points by B3LYP-D4 in C-PCM water in PySCF (3 atoms): 18 s on 8 vCPUs (AMD EPYC).", "relaxation of the likeliest forms by B3LYP-D4 in C-PCM water, in PySCF (3 atoms): 17 s on 4 vCPUs (AMD EPYC).", "vibrations by B3LYP-D4 in C-PCM water, in PySCF (3 atoms): 5 s on 4 vCPUs (AMD EPYC).", "def2-TZVPD single points in PySCF, in four functionals in SMD water, and in ωB97M-V also in C-PCM and a vacuum (3 atoms): 11 s on 4 vCPUs (AMD EPYC).", "def2-TZVPD single points in PySCF, in four functionals in SMD water, and in ωB97M-V also in C-PCM and a vacuum, 9 runs (33 to 40 atoms): 1,335 to 2,674 s each on 16 vCPUs (AMD EPYC, Intel Xeon).", "vibrations by B3LYP-D4 in C-PCM water, in PySCF, 10 runs (33 to 39 atoms): 966 to 2,300 s each on 32 vCPUs (AMD EPYC, Intel Xeon).", "a search for forms with more bound waters by a learned potential (OrbMol-v2, with a cheap continuum), with single points by B3LYP-D4 in C-PCM water in PySCF, 2 runs (36 to 37 atoms): 233 to 330 s each on 16 vCPUs (AMD EPYC).", "a search of outer waters by a learned potential (OrbMol-v2, with a cheap continuum), 4 runs (69 to 73 atoms): 1,637 to 1,926 s each on 32 vCPUs (AMD EPYC).", "relaxation with outer waters by B3LYP-D4 in C-PCM water, in PySCF, 7 runs (69 to 73 atoms): 2,335 to 8,197 s each on 32 vCPUs (AMD EPYC).", "def2-TZVPD single points in PySCF, in three functionals in SMD water, 4 runs (69 to 73 atoms): 1,950 to 2,626 s each on 60 vCPUs (AMD EPYC, Intel Xeon).", "vibrations with outer waters by B3LYP-D4 in C-PCM water, in PySCF, 19 runs (72 to 73 atoms): 2,859 to 6,485 s each on 32 vCPUs (AMD EPYC, Intel Xeon).", "a search by a learned potential (OrbMol-v2, with a cheap continuum), with single points by B3LYP-D4 in C-PCM water in PySCF, 2 runs (45 to 48 atoms): 1,566 to 2,052 s each on 16 vCPUs (AMD EPYC).", "a search by a learned potential (OrbMol-v2, with a cheap continuum), with single points and forces by B3LYP-D4 in C-PCM water in PySCF, 2 runs (45 atoms): 3,584 to 3,898 s each on 16 vCPUs (AMD EPYC).", "a search by a learned potential (OrbMol-v2, with a cheap continuum and a closed-shell stand-in for the centre), with single points by B3LYP-D4 in C-PCM water in PySCF (45 atoms): 1,445 s on 16 vCPUs (AMD EPYC).", "a search by a learned potential (OrbMol-v2, with a cheap continuum and a closed-shell stand-in for the centre), with single points and forces by B3LYP-D4 in C-PCM water in PySCF, 2 runs (45 atoms): 3,115 to 4,112 s each on 16 vCPUs (AMD EPYC).", "a search of outer waters by a learned potential (OrbMol-v2, with a cheap continuum), with a closed-shell stand-in for the centre, 3 runs (69 to 72 atoms): 1,296 to 2,457 s each on 32 vCPUs (AMD EPYC, Intel Xeon)."]}